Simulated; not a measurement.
{"formula": "CsW(PO4)2", "space_group": "C2/m", "property": "electric field gradients and quadrupole couplings", "method": {"name": "r²SCAN+U (U = 3 eV on W)", "program": "dft", "known_error": "In our tests on 74 crystals, none a known magnet or with a U, 83 quadrupole couplings lay typically 10% from the measured ones, but small ones can be far off, and in four salts with nearly degenerate d orbitals Fe's Mössbauer splittings were mostly 1.6 to 3 times too large."}, "notes": ["The gradients are for atoms at rest. Vzz is the tensor's principal value of largest size. A coupling is the size of eQVzz/h, for the isotope's tabulated quadrupole moment Q (Stone, IAEA, INDC(NDS)-0833, 2021). A site's number counts its element's sites in the structure's order.", "Spin–orbit coupling is left out, which can move the gradients at and beside W. In our tests it moved some heavy elements' by next to nothing, and Bi's in Bi₂Se₃ by over half.", "We haven't compared a gradient at W with measurement, so the known error doesn't cover it.", "The gradients are those of the magnetic state, whose order, uneven filling of the orbitals or slight distortion can give a site a gradient or an asymmetry that the structure's symmetry forbids. Where it makes a site's atoms differ, the largest is given. An NQR line leaves out the hyperfine field of that order, which would split it.", "The remaining notes are on the crystal's structure and ground state.", "The gap in r²SCAN+U may be too narrow, but a U on Mo or W can also open a gap in a crystal that is really a metal.", "The magnetic orders were compared without spin–orbit coupling, which is strong on W, and can change which is lowest.", "r²SCAN+U can choose the wrong magnetic order, or give one to a crystal that really has none.", "A U can give moments to a compound with one d electron that really has none, as it does the metal SrVO₃, and VO₂, whose ions really pair."], "caution": "Some of these results are doubtful; see the notes after them.", "values": {"sites": {"Cs": {"Vzz_1e21_V_per_m2": -4.12, "asymmetry": 0.99, "isotope": "133Cs", "quadrupole_coupling_size_MHz": 0.341, "highest_NQR_line_MHz": 0.065}, "W": {"Vzz_1e21_V_per_m2": -28.1, "asymmetry": 0.4}, "P": {"Vzz_1e21_V_per_m2": -5.41, "asymmetry": 0.08}, "O1": {"Vzz_1e21_V_per_m2": 10.2, "asymmetry": 0.15, "Vzz_axis": "towards a neighbouring P", "isotope": "17O", "quadrupole_coupling_size_MHz": 6.32, "highest_NQR_line_MHz": 1.89}, "O2": {"Vzz_1e21_V_per_m2": 7.3, "asymmetry": 0.01, "Vzz_axis": "towards a neighbouring P", "isotope": "17O", "quadrupole_coupling_size_MHz": 4.52, "highest_NQR_line_MHz": 1.36}, "O3": {"Vzz_1e21_V_per_m2": 10.0, "asymmetry": 0.07, "Vzz_axis": "towards a neighbouring P", "isotope": "17O", "quadrupole_coupling_size_MHz": 6.2, "highest_NQR_line_MHz": 1.86}}}, "structure": {"cell": {"a": 8.438, "b": 5.277, "c": 8.765, "beta": 95.24}, "sites": [["Cs", "2a", 0, 0, 0], ["W", "2c", 0, 0, 0.5], ["P", "4i", 0.3666, 0, 0.6829], ["O", "4i", 0.2297, 0, 0.5512], ["O", "4i", 0.3173, 0, 0.8402], ["O", "8j", 0.0282, 0.2644, 0.3476]], "relaxed_in": "r²SCAN+U (U = 3 eV on W)", "starting_structure": "a calculated one, made by putting other elements into a structure from the Materials Project or the Crystallography Open Database and relaxing it with the learned potential PET-OMat"}, "ground_state": {"method": "r²SCAN+U", "program": "dft", "energy_above_hull_meV_per_atom": 0, "magnetic_order": "antiferromagnetic"}, "notes_on_the_results": {"notes": ["By Löwdin's projections, O1's p orbital along the axis of Vzz holds 1.53 electrons, and the two across it 1.77 each on average; O2's p orbital along the axis of Vzz holds 1.56 electrons, and the two across it 1.74 each on average; O3's p orbital along the axis of Vzz holds 1.53 electrons, and the two across it 1.76 each on average. These counts move charge from anions to cations, so they compare only between sites with like neighbours, and to about 0.03 electron. In our tests such counts followed large changes of a gradient, but not always those of about 10%.", "Where the asymmetry is near 1, Vzz's sign and axis say little.", "The remaining notes are on the crystal's structure and ground state.", "The electrons with a U may settle in several states, and this is the lowest that a search found in this cell."]}, "run_times": {"this_property": ["r²SCAN+U single point with electric field gradients (24 atoms, 120 k-points, spin-polarised): 26 s on 16 vCPUs (AMD EPYC).", "r²SCAN+U single point (24 atoms, 120 k-points, spin-polarised): 42 s on 16 vCPUs (AMD EPYC).", "Together these used 18 vCPU-minutes."]}}